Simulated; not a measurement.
{"formula": "Ba3SrTi4O12", "space_group": "I4mm", "property": "core-level shift in X-ray photoemission", "of": {"line": "O 1s", "reference": "IrO₂, in space group 136"}, "method": {"name": "r²SCAN without spin–orbit coupling, with a core electron taken out of one atom in a supercell of 80 atoms, and the valence electrons relaxed (ΔSCF). Our own script subtracts the reference crystal's result", "program": "VASP 6.6.1, with our DFT code and pydefect 0.10.1 for a charged supercell's images", "known_error": "In our tests on 16 lines of oxides with a gap, 11 shifts were 0.4 to 1.5 eV above the measured ones, by 1.1 on average, and the others, which were Ti's and those of the narrow-gap Bi₂O₂Se, were up to 0.8 below them."}, "notes": ["The hole leaves the supercell charged. The screening part includes a correction of +0.38 eV for its periodic images, with the electrons' permittivity of 5.1 to 5.7 that our DFT code gives in r²SCAN.", "Counted from the valence band's top, as the known error's measurements of such crystals are too, a shift tells as much of that top as of the atom's charge. Counted from the Fermi level, as most spectra are, the line would lie higher by up to that top's real distance from the conduction band. The top is r²SCAN's, whose error differs between kinds of state, so a small shift between two crystals with unlike tops may be the functional's.", "The sites of O are numbered as the structure lists them, and a value without a site is the mean over its atoms.", "A positive shift is a higher binding energy than the reference's. The initial-state part is from the level's depth in the ground state, and the screening part is positive where the hole is screened less well than in the reference. Satellites, vibrations and surfaces are left out.", "The level's depth is from the crystal's own cell, and the screening part from two runs of the supercell with the same settings, with the hole and without. There the hole's atom is a species of its own, and the others may have softer PAW files.", "The reference was calculated at its measured structure.", "The remaining notes are on the crystal's structure and ground state.", "The gap in r²SCAN is typically 20 to 30% too narrow, by our tests."], "structure": {"cell": {"a": 7.912, "c": 8.123}, "sites": [["Ba", "2a", 0, 0, 0], ["Ba", "4b", 0, 0.5, 0.0006], ["Sr", "2a", 0, 0, 0.5089], ["Ti", "8c", 0.2492, 0.2492, 0.2591], ["O", "8c", 0.2466, 0.2466, 0.4848], ["O", "8d", 0.2476, 0, 0.7399], ["O", "8d", 0.2492, 0, 0.2408]], "relaxed_in": "r²SCAN", "starting_structure": "an ordered model of a disordered alloy, made by putting other elements into a structure from the Materials Project or the Crystallography Open Database and relaxing it with the learned potential PET-OMat"}, "values": {"binding_energy_from_the_valence_band_top_eV": 527.76, "binding_energy_shift_eV": -2.24, "initial_state_part_eV": -3.33, "screening_part_eV": 1.1, "binding_energy_from_the_valence_band_top_by_site_eV": {"O1": 527.91, "O2": 527.67, "O3": 527.71}, "binding_energy_shift_by_site_eV": {"O1": -2.09, "O2": -2.33, "O3": -2.29}, "initial_state_part_by_site_eV": {"O1": -3.2, "O2": -3.42, "O3": -3.37}, "screening_part_by_site_eV": {"O1": 1.11, "O2": 1.09, "O3": 1.09}, "counted_from": "the valence band's top", "reference_counted_from": "the Fermi level"}, "ground_state": {"method": "r²SCAN", "program": "our DFT code", "energy_above_hull_meV_per_atom": 6, "magnetic_order": "none"}, "run_times": {"this_property": ["Our DFT code, r²SCAN DFPT permittivity and Born charges with their ground state (20 atoms, 72 k-points, further k-points of its own for the field's response): 20 s on 16 vCPUs (AMD EPYC).", "pydefect, image-charge correction: 2 s on 4 vCPUs (AMD EPYC).", "Its runs, timed or not, include those on its reference."]}}